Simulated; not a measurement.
{"formula": "C14H12Ag2N8S2", "space_group": "Aea2", "property": "refractive index and optical absorption", "method": {"name": "r²SCAN+rVV10 by independent particles, moved to HSE06's gap, without excitons, local fields, phonons or spin–orbit coupling", "program": "dft", "known_error": "In our tests on 54 crystals with direct gaps over 1.2 eV, it missed the refractive index measured below the gap by 3% on average, while Abbe numbers were about a quarter too high, and absorption near the edge was often only half the measured."}, "notes": ["Local fields, which are strong in a molecule or a molecular ion, would lower the index most along its bonds, and can halve the birefringence.", "The onsets share the error of HSE06's gap. In our tests on 80 compounds of Cu or Ag, HSE06 missed the measured gap by 0.35 eV on average, and was usually too narrow.", "Coordinates of k are in the reciprocal axes of the conventional cell.", "The remaining notes are on the crystal's structure and ground state.", "r²SCAN+rVV10 puts Cu's and Ag's filled d levels too high, so such a compound's gap is typically 0.6 to 1.1 eV too narrow, and can close."], "structure": {"cell": {"a": 12.312, "b": 21.128, "c": 6.595}, "sites": [["Ag", "8b", 0.2194, 0.2375, -0.0183], ["C", "8b", 0.0303, 0.2167, 0.3424], ["C", "8b", 0.0992, 0.4238, 0.6109], ["C", "8b", 0.1241, 0.3623, 0.553], ["C", "8b", 0.1347, 0.496, 0.1491], ["C", "8b", 0.1598, 0.059, 0.7381], ["C", "8b", 0.1953, 0.3853, 0.078], ["C", "8b", 0.2208, 0.4485, 0.1238], ["N", "8b", 0.0396, 0.4782, 0.0889], ["N", "8b", 0.0504, 0.2548, 0.8632], ["N", "8b", 0.1759, 0.4669, 0.6461], ["N", "8b", 0.2277, 0.3428, 0.5415], ["H", "8b", 0.0153, 0.4383, 0.631], ["H", "8b", 0.0614, 0.3282, 0.5173], ["H", "8b", 0.1096, 0.0952, 0.6666], ["H", "8b", 0.1115, 0.3696, 0.0712], ["H", "8b", 0.1421, 0.059, 0.9008], ["H", "8b", 0.2457, 0.0695, 0.7204], ["S", "8b", 0.1403, 0.1741, 0.3028]], "relaxed_in": "r²SCAN+rVV10", "starting_structure": "a measured one from the Crystallography Open Database"}, "values": {"refractive_index_at_long_wavelengths": 1.93, "electronic_permittivity": 3.73, "refractive_index_at_589_nm": 2.03, "refractive_index_at_589_nm_by_polarisation": {"along a": 2.38, "along b": 1.94, "along c": 1.69}, "birefringence_at_long_wavelengths": 0.562, "birefringence_at_589_nm": 0.694, "abbe_number": null, "onset_of_direct_absorption_at_1_per_μm_eV": 3.29, "onset_above_band_gap_eV": 0.74, "onset_of_direct_absorption_at_10_per_μm_eV": 3.49, "direct_absorption_at_589_nm_per_μm": 0, "efficiency_of_an_ideal_solar_cell_0.5_μm_thick_by_direct_absorption_percent": 3.4}, "ground_state": {"method": "r²SCAN+rVV10", "program": "dft", "energy_above_hull_meV_per_atom": 279, "magnetic_order": "none"}, "notes_on_the_results": {"notes": ["Every transition is moved up by 0.91 eV, which makes the least direct gap 2.56 eV, as in HSE06. That is also its band gap, to within 0.02 eV.", "The transition across r²SCAN+rVV10's least direct gap, at the zone-boundary point k = (0, 1, 0), is forbidden or nearly so: its Kane energy 2|p|²/m is under 0.01 eV. The first transition at that point whose mean Kane energy is 1 eV or more lies 1.18 eV higher.", "Direct absorption that is under 1 per μm, but can still matter in a thick piece, begins at the least direct gap of 2.56 eV.", "Some polarisation reaches 1 per μm at 3.25 eV, and at 3.51 eV all of them do, a spread of 0.26 eV. By axis, it is first reached at 3.25 eV along a, 3.31 eV along b and 3.51 eV along c.", "Up to 10 eV, the mean ε₂, smoothed by 0.1 eV, has 5 peaks, of which the lowest in energy and the most prominent are 5.6 at 3.8 eV, 1.3 at 4.6 eV, 4.0 at 6.1 eV and 2.9 at 7.5 eV.", "The mean index rises by 0.0915 from 656 to 486 nm, for an Abbe number of 11.2, which doesn't count, since the crystal absorbs at or near those wavelengths.", "Sunlight (AM1.5G) offers 5.6 mA/cm² above the band gap of 2.55 eV, of which a film 500 nm thick on a mirror, with no reflection at its front, absorbs 1.7. With only the radiative loss of a perfect absorber with that gap, a film's efficiency would be 3.4%.", "The remaining notes are on the crystal's structure and ground state.", "Its volume ends 8% smaller and its cell's c ends 6% shorter than in the measured structure from which it began."]}, "run_times": {"this_property": ["HSE06 single point with band energies (76 atoms, 12 k-points, bands at 3 k-points): 47 s on 32 vCPUs (AMD EPYC).", "r²SCAN+rVV10 single point with independent-particle optics (76 atoms, 24 k-points, 12-point k-mesh for the optics, 355 bands, k·p interpolation between the k-points): 60 s on 16 vCPUs (AMD EPYC).", "r²SCAN+rVV10 single point with independent-particle optics (76 atoms, 24 k-points, 1 k-point for the optics, 101 empty bands): 74 s on 16 vCPUs (AMD EPYC).", "Together these used 61 vCPU-minutes."]}}